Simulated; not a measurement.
{"formula": "Pd2Ag9Au", "space_group": "P-1", "property": "electric field gradients and quadrupole couplings", "method": {"name": "r²SCAN", "program": "dft", "known_error": "These runs use's own PAW data, which differ from the ground state's."}, "notes": ["The gradients are for atoms at rest. Vzz is the tensor's principal value of largest size. A coupling is the size of eQVzz/h, for the isotope's tabulated quadrupole moment Q (Stone, IAEA, INDC(NDS)-0833, 2021). A site's number counts its element's sites in the structure's order.", "Spin–orbit coupling is left out, which can move the gradients at and beside Au. In our tests it moved some heavy elements' by next to nothing, and Bi's in Bi₂Se₃ by over half."], "caution": "Some of these results are doubtful; see the notes after them.", "structure": {"cell": {"a": 4.979, "b": 6.429, "c": 6.445, "alpha": 84.42, "beta": 82.35, "gamma": 82.43}, "sites": [["Pd", "2i", 0.2499, 0.9151, 0.5831], ["Ag", "1a", 0, 0, 0], ["Ag", "2i", 0.0034, 0.6716, 0.3344], ["Ag", "2i", 0.2491, 0.5852, 0.9143], ["Ag", "2i", 0.251, 0.2456, 0.2535], ["Ag", "2i", 0.4963, 0.1648, 0.8296], ["Au", "1h", 0.5, 0.5, 0.5]], "relaxed_in": "r²SCAN", "starting_structure": "a calculated one from the Alexandria database"}, "values": {"sites": {"Pd": {"Vzz_1e21_V_per_m2": null}, "Ag1": {"Vzz_1e21_V_per_m2": -2.96, "asymmetry": 0.17}, "Ag2": {"Vzz_1e21_V_per_m2": 1.59, "asymmetry": 0.51}, "Ag3": {"Vzz_1e21_V_per_m2": -1.76, "asymmetry": 0.38}, "Ag4": {"Vzz_1e21_V_per_m2": 1.79, "asymmetry": 0.74}, "Ag5": {"Vzz_1e21_V_per_m2": 1.24, "asymmetry": 0.77}, "Au": {"Vzz_1e21_V_per_m2": -7.17, "asymmetry": 0.2, "Vzz_axis": "towards a neighbouring Pd", "isotope": "197Au", "quadrupole_coupling_size_MHz": 94.8, "highest_NQR_line_MHz": 47.7}}}, "ground_state": {"method": "r²SCAN", "program": "dft", "energy_above_hull_meV_per_atom": 13, "magnetic_order": "none"}, "notes_on_the_results": {"notes": ["In 10²¹ V/m², Vzz comes out as +0.71 (asymmetry 0.93) at Pd. That isn't given as a value, since it changes much with the k-points.", "At Au, a coarser mesh of k-points changes the gradient by 5%.", "By Löwdin's projections in the DFT code, Au's d orbitals hold 9.80 electrons, and dxy + dx²−y² − (dxz + dyz)/2 − dz² is +0.01, with z along the axis of Vzz. These counts move charge from anions to cations, so they compare only between sites with like neighbours, and to about 0.03 electron. A positive imbalance makes Vzz more positive, but uneven p orbitals, which aren't counted, often outweigh it.", "The gradient at Au is less sure than the known error says. Those of linear gold(I) were 11 to 38% too small, and those of square-planar gold(III) up to 1.9 mm/s off, most of all where the measured one is near zero.", "At Ag1, Ag2, Ag3, Ag4 and Ag5, a coarser mesh of k-points may change the gradient by up to a quarter, or by 0.04 × 10²¹ V/m² where it is small.", "Where the asymmetry is near 1, Vzz's sign and axis say little."]}, "run_times": {"this_property": ["r²SCAN single point with electric field gradients (12 atoms, 980 k-points): 89 s on 16 vCPUs (Intel Xeon).", "r²SCAN single point with electric field gradients on a coarser k-mesh as a check (12 atoms, 480 k-points): 63 s on 16 vCPUs (Intel Xeon).", "r²SCAN single point (12 atoms, 480 k-points): 78 s on 16 vCPUs (Intel Xeon).", "Together these used 61 vCPU-minutes."]}}